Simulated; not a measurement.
{"formula": "Ta4VSi3", "space_group": "I4/mcm", "property": "plasma frequency and Fermi velocity", "method": {"name": "r²SCAN", "program": "The DFT code and BoltzTraP2 26.3.1", "known_error": "In our tests on 28 metals, its plasma frequencies missed the measured ones by 13% in the median and were mostly too high, most of all in the magnets Fe and FeSn, at 1.7 and 2.6 times the measured."}, "notes": ["BoltzTraP2 interpolated the bands from 1595 irreducible k-points. The sums over the Fermi surface are at 300 K, without spin–orbit coupling. The plasma frequency is Drude's, unscreened. All electrons are taken to have one mean free path λ, which isn't calculated. Correlations that make electrons heavier are left out."], "structure": {"cell": {"a": 9.902, "c": 4.938}, "sites": [["Ta", "16k", 0.0782, 0.22, 0], ["V", "4b", 0, 0.5, 0.25], ["Si", "4a", 0, 0, 0.25], ["Si", "8h", 0.1581, 0.6581, 0]], "relaxed_in": "r²SCAN", "starting_structure": "a calculated one, made by putting other elements into a structure from the Materials Project or the Crystallography Open Database and relaxing it with the learned potential PET-OMat"}, "values": {"plasma_frequency_eV": 2.65, "rms_fermi_velocity_1e5_m_per_s": 3.11, "resistivity_times_mean_free_path_1e-16_ohm_m2": 24.0, "lowest_plasma_frequency_eV": 2.58, "highest_plasma_frequency_eV": 2.79, "resistivity_times_mean_free_path_along_best_axis_1e-16_ohm_m2": 23.1, "resistivity_times_mean_free_path_along_worst_axis_1e-16_ohm_m2": 24.5}, "ground_state": {"method": "r²SCAN", "program": "dft", "energy_above_hull_meV_per_atom": 43, "magnetic_order": "none"}, "notes_on_the_results": {"notes": ["The plasma frequency is 2.58 eV in the ab plane and 2.79 along c, with a root mean square of 2.65. On their own k-mesh, these sums have 0.42 states per eV and atom at the Fermi level.", "The resistivity times λ is 24.5 × 10⁻¹⁶ Ω m² in the ab plane and 23.1 along c, with a harmonic mean of 24.0.", "The remaining notes are on the crystal's structure and ground state.", "The crystal lies 43 meV per atom above another structure of this formula, one from our own calculations in space group I4/mcm too but with its atoms arranged differently."]}, "run_times": {"this_property": ["r²SCAN single point with band energies, 10 runs (16 atoms, 180 k-points): from 10 s (bands at 42 k-points) to 38 s (bands at 798 k-points) on 16 vCPUs, summing to 4.3 min.", "BoltzTraP2, band interpolation and Boltzmann transport, 5 runs (16 atoms): from 3 s (10 bands, 42 irreducible k-points) to 27 s (10 bands, 1,595 irreducible k-points) on 4 vCPUs (AMD EPYC), summing to 42 s.", "Together these used 72 vCPU-minutes."]}}